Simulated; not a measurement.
{"formula": "Cu2InCrO4", "space_group": "P-3m1", "property": "phonon spectrum", "method": {"name": "harmonic phonons by finite displacements in r²SCAN+U", "program": "The DFT code for the forces and phonopy 4.13 for the interpolation, with our own scripts for the force constants and sums", "known_error": "In our tests of r²SCAN on magnetic insulators, mostly with a U, the highest optical frequency at Γ, without any longitudinal shift, was typically 1% from the measured one and at worst 35% (17 crystals), and the entropy, which lacks the spins' part, up to 22% too low (4)."}, "notes": ["The force constants are from frozen waves at 8 distinct wavevectors, on a superlattice that is at least 12 Å across.", "The LO–TO splitting is from Born charges and ε∞ found by perturbation theory with PBEsol+U, on the crystal as relaxed in PBEsol+U, with a U of 2.8 eV on Cr, so the longitudinal modes and the highest frequency are less sure than the rest.", "The sums over the modes are given whether or not the crystal survives to each temperature, and leave out anharmonicity, thermal expansion and the spins' part.", "An instability between the calculated wavevectors could be missed, as could a weak one to a uniform strain.", "The Debye temperature is that of a Debye spectrum with the same mean frequency, and can lie far from the usual one, which rests on the sound waves.", "The dispersion's lines are in the reciprocal axes of the conventional cell, and run from Γ up to the wave that doubles the primitive cell. A point with * is interpolated, which is least sure for the lowest branches, and can make a real mode imaginary. At ζ = 0 the longitudinal modes have their shift for that direction.", "The remaining notes are on the crystal's structure and ground state.", "r²SCAN binds monovalent Cu in oxides too weakly against divalent Cu and the metal, by about 0.1 eV for each Cu atom in our test against measurement. So it makes Cu₂O unstable against CuO and Cu, though the real one is stable.", "In our tests on oxides, the gap in r²SCAN with a U missed measured ones by 0.5 eV on average, and was about as often too wide as too narrow.", "r²SCAN+U can choose the wrong magnetic order, or give one to a crystal that really has none."], "caution": "The crystal's structure or ground state is in some doubt; see the notes after the results.", "values": {"has_imaginary_modes": false, "highest_frequency_cm-1": 736, "optical_frequencies_at_gamma_cm-1": [46, 46, 108, 108, 136, 136, 211, 239, 335, 370, 370, 392, 392, 438, 438, 443, 443, 644, 687, 687, 733], "frequencies_at_zone_boundary_cm-1": {"A": [26, 26, 31, 31, 109, 120, 120, 128, 128, 130, 285, 329, 370, 370, 392, 392, 438, 438, 443, 443, 684, 690, 729, 736], "M": [54, 75, 97, 99, 105, 136, 191, 214, 243, 251, 302, 360, 369, 406, 429, 445, 451, 480, 484, 503, 605, 633, 653, 678], "L": [56, 68, 96, 100, 110, 136, 198, 202, 243, 259, 299, 357, 373, 396, 440, 445, 447, 472, 492, 504, 610, 622, 663, 674]}, "dispersion_cm-1": {"(ζ, 0, 0)": {"ζ = 0": [0, 0, 0, 46, 46, 108, 108, 137, 138, 211, 239, 335, 370, 370, 392, 399, 438, 443, 443, 532, 644, 687, 687, 733], "ζ = 1/8*": [31, 46, 78, 80, 101, 108, 109, 143, 160, 207, 243, 326, 368, 391, 402, 434, 438, 443, 444, 537, 635, 667, 679, 724], "ζ = 1/4": [68, 78, 85, 92, 104, 117, 171, 175, 197, 231, 272, 305, 368, 413, 420, 428, 443, 444, 491, 535, 612, 651, 661, 705], "ζ = 3/8*": [62, 82, 92, 100, 101, 131, 187, 204, 221, 266, 286, 335, 370, 409, 423, 430, 448, 472, 501, 515, 603, 643, 650, 687], "ζ = 1/2": [54, 75, 97, 99, 105, 136, 191, 214, 243, 251, 302, 360, 369, 406, 429, 445, 451, 480, 484, 503, 605, 633, 653, 678]}, "(ζ, ζ, 0)": {"ζ = 0": [0, 0, 0, 46, 46, 108, 108, 137, 138, 211, 239, 335, 370, 370, 392, 399, 438, 443, 443, 532, 644, 687, 687, 733], "ζ = 1/6*": [71, 85, 90, 90, 104, 134, 179, 194, 199, 243, 289, 294, 397, 398, 415, 424, 448, 459, 495, 532, 605, 649, 655, 699], "ζ = 1/4": [58, 83, 89, 97, 104, 172, 195, 208, 259, 271, 273, 351, 381, 421, 423, 432, 448, 472, 498, 515, 603, 632, 650, 677], "ζ = 1/3*": [55, 84, 84, 89, 106, 192, 192, 238, 254, 254, 340, 340, 360, 428, 428, 452, 452, 457, 496, 514, 615, 615, 660, 660], "ζ = 1/2": [54, 75, 97, 99, 105, 136, 191, 214, 243, 251, 302, 360, 369, 406, 429, 445, 451, 480, 484, 503, 605, 633, 653, 678]}, "(0, 0, ζ)": {"ζ = 0": [0, 0, 0, 46, 46, 108, 108, 137, 137, 212, 239, 340, 370, 370, 392, 392, 438, 438, 443, 443, 687, 687, 716, 733], "ζ = 1/8*": [7, 7, 31, 45, 45, 110, 110, 136, 136, 198, 251, 339, 370, 370, 392, 392, 438, 438, 443, 443, 685, 688, 717, 734], "ζ = 1/4*": [14, 14, 41, 41, 61, 113, 113, 133, 133, 174, 267, 336, 370, 370, 392, 392, 438, 438, 443, 443, 684, 689, 722, 735], "ζ = 3/8*": [21, 21, 36, 36, 89, 117, 117, 130, 130, 149, 280, 331, 370, 370, 392, 392, 438, 438, 443, 443, 684, 689, 726, 736], "ζ = 1/2": [26, 26, 31, 31, 109, 120, 120, 128, 128, 130, 285, 329, 370, 370, 392, 392, 438, 438, 443, 443, 684, 690, 729, 736]}}, "density_of_states": {"bin_width_cm-1": 40, "percent_of_modes": [0, 8, 14, 4, 6, 5, 6, 4, 3, 5, 11, 9, 6, 2, 0, 7, 7, 3, 0]}, "mean_frequency_cm-1": 340, "mean_frequency_by_element_cm-1": {"Cu": 161, "In": 187, "Cr": 290, "O": 481}, "debye_temperature_of_the_mean_frequency_K": 653, "widest_gap_cm-1": 63, "branch_groups": [{"branches": 20, "range_cm-1": [0, 538], "kinetic_energy_percent": {"O": 42, "Cu": 28, "In": 15, "Cr": 15}}, {"branches": 4, "range_cm-1": [601, 736], "kinetic_energy_percent": {"O": 91}}], "zero_point_energy_meV_per_atom": 63.3, "vibrational_free_energy_meV_per_atom": {"50 K": 63, "100 K": 61, "200 K": 50, "298 K": 31, "600 K": -62, "1000 K": -241}, "vibrational_entropy_J_per_K_mol_atoms": {"50 K": 2.1, "100 K": 6.3, "200 K": 14.6, "298 K": 21.6, "600 K": 36.7, "1000 K": 48.9}, "isochoric_heat_capacity_J_per_K_mol_atoms": {"50 K": 4.1, "100 K": 8.6, "200 K": 15.5, "298 K": 19.4, "600 K": 23.2, "1000 K": 24.3}, "isochoric_specific_heat_at_298_K_J_per_g_K": 0.433, "mean_on_site_force_constant_N_per_m": {"Cu": 173, "In": 323, "Cr": 294, "O": 237}, "rms_displacement_along_one_axis_at_298_K_Å": {"Cu": 0.111, "In": 0.073, "Cr": 0.062, "O": 0.075}, "rms_displacement_along_one_axis_at_0_K_Å": {"Cu": 0.05, "In": 0.033, "Cr": 0.037, "O": 0.051}, "rms_displacement_by_axis_at_298_K_Å": {"Cu": {"c": 0.063, "perpendicular to c": 0.128}, "In": {"c": 0.089, "perpendicular to c": 0.063}, "Cr": {"c": 0.065, "perpendicular to c": 0.061}, "O": {"c": 0.068, "perpendicular to c": 0.078}}}, "structure": {"cell": {"a": 3.148, "c": 11.464}, "sites": [["Cu", "2d", "1/3", "2/3", 0.2597], ["In", "1a", 0, 0, 0], ["Cr", "1b", 0, 0, 0.5], ["O", "2d", "1/3", "2/3", 0.0993], ["O", "2d", "1/3", "2/3", 0.4186]], "relaxed_in": "r²SCAN+U (U = 1 eV on Cr)", "starting_structure": "a calculated one from the Open Quantum Materials Database"}, "ground_state": {"method": "r²SCAN+U", "program": "dft", "energy_above_hull_meV_per_atom": 56, "magnetic_order": "ferromagnetic", "kind_of_order_is_decided_in_this_method": false}, "notes_on_the_results": {"notes": ["The optical frequencies at Γ are without the shift of the longitudinal modes, which takes none above the highest.", "The zone's boundary is listed only where a wave doubles the cell. The softest mode there has 64% of its kinetic energy on In, 18% on Cu and 17% on O, and moves the atoms mostly perpendicular to c.", "The forces are those of its calculated ferromagnetic order at 0 K.", "The remaining notes are on the crystal's structure and ground state.", "The magnetic order is undecided, since the lowest states are too close to rank with confidence.", "The gap depends on the order: in r²SCAN+U and on the same k-points, another state, with opposed spins and no net moment, has a gap that is 0.09 eV wider."]}, "run_times": {"this_property": ["r²SCAN+U single point (8 atoms, 288 k-points, spin-polarised): 18 s on 4 vCPUs (AMD EPYC).", "r²SCAN+U single point, 61 runs (spin-polarised): from 9 s (8 atoms, 288 k-points) to 84 s (32 atoms, 72 k-points) on 16 vCPUs, summing to 46 min.", "PBEsol+U single point, 2 runs (8 atoms, spin-polarised): 7 s (98 k-points) and 13 s (576 k-points) on 4 vCPUs (AMD EPYC).", "PBEsol+U relaxation (8 atoms, 225 k-points, spin-polarised, 5 steps): 15 s on 4 vCPUs (AMD EPYC).", "PBEsol+U single point with band energies (8 atoms, 576 k-points, bands at 179 k-points, spin-polarised): 13 s on 16 vCPUs (AMD EPYC).", "PBEsol+U single point with band energies, 2 runs (8 atoms, 576 k-points, spin-polarised): 14 s (bands at 34 k-points) and 15 s (bands at 9 k-points) on 4 vCPUs (AMD EPYC).", "PBEsol+U DFPT permittivity and Born charges with their ground state (8 atoms, 300 k-points, further k-points of its own for the field's response, spin-polarised): 23 s on 16 vCPUs (AMD EPYC).", "phonopy, phonon spectrum and thermal properties from given force constants (8 atoms): 2 s on 4 vCPUs (Intel Xeon).", "phonopy, phonon density of states from given force constants (8 atoms): 3 s on 4 vCPUs (Intel Xeon).", "phonopy, phonon dispersion from given force constants (8 atoms): 2 s on 4 vCPUs (Intel Xeon).", "Together these used 13 vCPU-hours."]}}